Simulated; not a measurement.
{"formula": "Co3Ir", "space_group": "Pmm2", "property": "plasma frequency and Fermi velocity", "method": {"name": "r²SCAN", "program": "The DFT code and BoltzTraP2 26.3.1", "known_error": "In our tests on 28 metals, its plasma frequencies missed the measured ones by 13% in the median and were mostly too high, most of all in the magnets Fe and FeSn, at 1.7 and 2.6 times the measured."}, "notes": ["BoltzTraP2 interpolated the bands from 684 irreducible k-points. The sums over the Fermi surface are at 300 K, without spin–orbit coupling. The plasma frequency is Drude's, unscreened. All electrons are taken to have one mean free path λ, which isn't calculated. Correlations that make electrons heavier are left out.", "These are the figures of the magnetic order that is given, and can change much with that order.", "The remaining notes are on the crystal's structure and ground state.", "r²SCAN puts the magnetic metals Cr, Fe and Co too low in energy beside many of their compounds, so one that has been made can seem unstable, most of all where that element is among its competing phases.", "r²SCAN can give a metal moments that are too large, or that the real one lacks, and can choose the wrong order."], "caution": "The crystal's structure or ground state is in some doubt; see the notes after the results.", "values": {"plasma_frequency_eV": 5.45, "rms_fermi_velocity_1e5_m_per_s": 3.9, "resistivity_times_mean_free_path_1e-16_ohm_m2": 7.48, "lowest_plasma_frequency_eV": 4.92, "highest_plasma_frequency_eV": 5.96, "resistivity_times_mean_free_path_along_best_axis_1e-16_ohm_m2": 6.38, "resistivity_times_mean_free_path_along_worst_axis_1e-16_ohm_m2": 10.6, "spin_polarisation_of_current_percent": 32}, "structure": {"cell": {"a": 2.62, "b": 4.111, "c": 4.383}, "sites": [["Co", "1a", 0, 0, 0], ["Co", "1b", 0, 0.5, 0.3378], ["Co", "1c", 0.5, 0, 0.4806], ["Ir", "1d", 0.5, 0.5, 0.837]], "relaxed_in": "r²SCAN", "starting_structure": "a calculated one from the Alexandria database"}, "ground_state": {"method": "r²SCAN", "program": "dft", "energy_above_hull_meV_per_atom": 31, "magnetic_order": "ferromagnetic"}, "notes_on_the_results": {"notes": ["The plasma frequency is 5.96 eV along a, 5.43 along b and 4.92 along c, with a root mean square of 5.45.", "The resistivity times λ is 6.38 × 10⁻¹⁶ Ω m² along a, 6.67 along b and 10.6 along c, with a harmonic mean of 7.48.", "The mean plasma frequency is 4.43 eV for the majority spin and 3.18 eV for the minority spin, which add in squares. In these sums the two spins have 0.28 and 0.60 states per eV and atom, with root-mean-square velocities of 5.60 and 2.76 × 10⁵ m/s. With one relaxation time, the current's spin polarisation is 32%, in favour of the majority spin.", "The remaining notes are on the crystal's structure and ground state.", "Another structure of this formula, one built by analogy with a form of Mn₃Ir, in space group P6_3/mmc, lies 15 meV per atom below the crystal."]}, "run_times": {"this_property": ["r²SCAN single point with band energies, 3 runs (4 atoms, 4,356 k-points, spin-polarised): from 25 s (bands at 320 k-points) to 32 s (bands at 265 k-points) on 16 vCPUs (AMD EPYC), summing to 86 s.", "BoltzTraP2, band interpolation and Boltzmann transport, 2 runs (4 atoms): 26 s (15 bands, 265 irreducible k-points) and 34 s (16 bands, 684 irreducible k-points) on 4 vCPUs (AMD EPYC).", "Together these used 27 vCPU-minutes."]}}